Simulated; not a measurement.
{"formula": "K2HgNpO6", "space_group": "C2/m", "property": "magnetic ground state among collinear orders", "method": {"name": "r²SCAN", "program": "dft", "known_error": "On oxides and halides that come out as metals without a U in our tests, it told rightly whether a magnet has a net moment or is an antiferromagnet in 25 of 44, and gave moments to 32 of 38 that have no magnetic order."}, "notes": ["The moments are spins alone, and a site's is that within a sphere whose radius is about 0.4 of its atom's shortest bond.", "A label such as O1 counts that element's sites, in the structure's order.", "The values with spin–orbit coupling rest on a further run, with no atom moved and the spins started along c. All the others leave it out.", "The polarisation is averaged over about 0.1 eV.", "Without a U, r²SCAN can turn an insulating oxide or halide with moments into a metal.", "r²SCAN can give a metal moments that are too large, or that the real one lacks, and can choose the wrong order."], "caution": "Some of these results are doubtful; see the notes after them.", "structure": {"cell": {"a": 8.234, "b": 8.396, "c": 6.091, "beta": 132.02}, "sites": [["K", "4g", 0, 0.2433, 0], ["Hg", "2c", 0, 0, 0.5], ["Np", "2d", 0, 0.5, 0.5], ["O", "4h", 0, 0.2559, 0.5], ["O", "4i", 0.2154, 0, 0.4259], ["O", "4i", 0.3282, 0, 0.089]], "relaxed_in": "r²SCAN", "starting_structure": "a calculated one from the Alexandria database"}, "values": {"magnetic_order": "ferromagnetic", "kind_of_order_is_decided_in_this_method": false, "net_moment_μB_per_formula_unit": 0.76, "magnetisation_T": 0.057, "site_moments_μB": {"Hg": 0.15, "Np": 0.1, "O1": 0.11, "O2": 0.11}, "spin_polarisation_at_fermi_level_percent": 39, "with_spin_orbit": {"sizes_of_spin_moments_μB": {"Hg": 0.0}, "net_spin_moment_μB_per_formula_unit": 0.0}, "without_it_on_the_same_k_points": {"sizes_of_spin_moments_μB": {"Hg": 0.18}, "net_spin_moment_μB_per_formula_unit": 0.91}, "list_of_orders": [{"order": "parallel spins (0.1 μB on Hg)", "energy_meV_per_magnetic_atom": 0}, {"order": "no moments", "energy_meV_per_magnetic_atom": 9.1}]}, "ground_state": {"method": "r²SCAN", "program": "dft", "energy_above_hull_meV_per_atom": 115}, "notes_on_the_results": {"notes": ["By their coarse meshes of k-points, the list's energies can be several meV off.", "The magnetic order is undecided, since a rougher run with opposed spins, which are slight within the atomic spheres, ended near or below parallel spins and wasn't followed up. The values are for the lowest of the other states. The pairs that O bridges at over 140° are Hg–O–Np at 4.12 Å (161°) and 4.20 Å (180°).", "No state is clearly lower than this one, of those found from six collinear starts. The list's distances and energies, per Hg or Np atom, are from rougher runs with fewer k-points, on the structure relaxed from parallel spins. With the two compared states relaxed and with the full k-points, the best other state lies 8.9 meV per Hg or Np atom higher. One rougher run, whose opposed spins are slight within the atomic spheres, ended 0.1 meV per Hg or Np atom above parallel spins, and isn't counted among the other states. So parallel spins may lead by less or not at all.", "It isn't a half-metal: the majority spin has a gap of 0.54 eV, but the Fermi level lies 0.08 eV below it.", "Its states at the Fermi level have no value with spin–orbit coupling, since the ground state and the further runs with it and without it don't all have the same net moment, which may or may not be the coupling's doing.", "The moments vanish in a run with spin–orbit coupling, so the magnetic order that is given may exist only without it."]}}